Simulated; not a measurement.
{"formula": "Hf2Ni4AlSi3", "space_group": "P-4m2", "property": "relaxed structure and formation energy", "method": {"name": "r²SCAN", "program": "dft", "known_error": "On alloys and other crystals with few anions or none in our tests, it missed measured formation enthalpies by 0.05 eV per atom and volumes by 1.5% on average. Its competing phases and elements may have used any of our builds. Put on one zero, their energies agreed within 0.13 meV per atom in nine of ten, but about one magnetic run in fifty ended in another state."}, "notes": ["A learned potential took the relaxation's first steps, and DFT finished it. No distortion of lower symmetry was looked for, except any that an order of spins or orbitals brings, so the crystal may be unstable against one.", "The values with spin–orbit coupling rest on a further run, with no atom moved. All the others leave it out.", "The hull is built from a list of measured and predicted phases of these elements, in the same method. Most of those were relaxed by a learned potential and then loosely by DFT, which in a few left the potential's cell as it was.", "In our tests the cohesive energies of 22 transition metals missed by 0.4 eV per atom on average, and a compound carries its elements' errors in proportion.", "The states at the Fermi level are averaged over about 0.1 eV.", "A label such as Ni1 counts that element's sites, in the structure's order.", "Our list of phases has no other structure of this formula, so none was compared."], "values": {"formation_energy_eV_per_atom": -0.753, "energy_above_hull_meV_per_atom": 56, "cohesive_energy_eV_per_atom": 5.65, "band_gap_eV": 0.0, "states_at_fermi_level_per_eV_per_atom": 0.48, "unenhanced_sommerfeld_coefficient_mJ_per_K2_per_mol_of_atoms": 1.13, "density_g_per_cm3": 8.6, "volume_Å3_per_atom": 13.57, "magnetic_order": "none", "formation_energy_with_spin_orbit_eV_per_atom": -0.751, "band_gap_with_spin_orbit_eV": 0.0, "states_at_fermi_level_with_spin_orbit_per_eV_per_atom": 0.48, "dimensions_of_bonding": 3, "is_polar": false, "nearest_neighbours_Å": {"Ni–Si": 2.18, "Ni–Al": 2.32, "Hf–Si": 2.85}, "neighbours": {"Hf": "6 Si (4 at 2.85 and 2 at 3.12 Å), 8 Ni (4 at 2.88 and 4 at 2.99 Å), 2 Al at 3.12 Å and 4 Hf at 3.74 Å [1 more Si at 3.63 Å]", "Ni1 and Ni2": "4 Si at 2.28 Å, 4 Ni at 2.65 Å and 4 Hf at 2.99 Å [distorted cuboctahedron]", "Ni3": "3 Si (1 at 2.18 and 2 at 2.32 Å), 2 Al at 2.32 Å and 4 Hf at 2.88 Å", "Al": "4 Ni at 2.32 Å, 4 Si at 2.65 Å and 4 Hf at 3.12 Å [distorted cuboctahedron]", "Si1": "4 Ni at 2.32 Å, 4 Al at 2.65 Å and 4 Hf at 3.12 Å [distorted cuboctahedron]", "Si2": "5 Ni (1 at 2.18 and 4 at 2.28 Å) and 4 Hf at 2.85 Å"}, "shortest_distances_of_other_pairs_Å": {"Si–Si": 3.7, "Al–Al": 3.74}, "lowest_mixture_of_other_formulas": [{"formula": "Hf3Ni4Si4", "space_group": "Immm", "share_of_atoms": 0.55, "formation_energy_eV_per_atom": -0.873, "structure_is_by_analogy": true}, {"formula": "HfNi2Si2", "space_group": "I4/mmm", "share_of_atoms": 0.25, "formation_energy_eV_per_atom": -0.774, "structure_is_from": "the Materials Project"}, {"formula": "NiAl", "space_group": "Pm-3m", "share_of_atoms": 0.2, "formation_energy_eV_per_atom": -0.676, "structure_is_from": "the Materials Project"}], "energy_above_that_mixture_meV_per_atom": 56}, "structure": {"cell": {"a": 3.744, "c": 9.678}, "sites": [["Hf", "2g", 0, 0.5, 0.2415], ["Ni", "1a", 0, 0, 0], ["Ni", "1b", 0.5, 0.5, 0], ["Ni", "2g", 0, 0.5, 0.6412], ["Al", "1c", 0.5, 0.5, 0.5], ["Si", "1d", 0, 0, 0.5], ["Si", "2g", 0, 0.5, 0.8661]], "relaxed_in": "r²SCAN", "before_relaxation": {"source": "a calculated one from the Alexandria database", "space_group": "P-4m2", "cell": {"a": 3.762, "c": 9.811}, "sites": [["Hf", "2g", 0, 0.5, 0.2391], ["Ni", "1a", 0, 0, 0], ["Ni", "1b", 0.5, 0.5, 0], ["Ni", "2g", 0, 0.5, 0.6423], ["Al", "1c", 0.5, 0.5, 0.5], ["Si", "1d", 0, 0, 0.5], ["Si", "2g", 0, 0.5, 0.8662]]}}, "notes_on_the_results": {"notes": ["The formation energy is relative to hcp Hf, ferromagnetic fcc Ni, fcc Al and diamond Si.", "Weak moments appear on a coarse mesh of k-points, but not on the finest."]}, "run_times": {"relaxation_and_ground_state": ["The learned potential PET-OMat, first guess at the structure, which DFT may not use (10 atoms): 10 s on 4 vCPUs (AMD EPYC).", "r²SCAN single point, 7 runs: from 12 s (10 atoms, 256 k-points, light settings) to 45 s (20 atoms, 128 k-points, spin-polarised, light settings) on 4 vCPUs (AMD EPYC), summing to 2.7 min.", "r²SCAN single point, 4 runs (spin-polarised): from 15 s to 29 s (both of those: 20 atoms, 128 k-points, light settings) on 16 vCPUs (AMD EPYC), summing to 88 s.", "r²SCAN relaxation (10 atoms, 294 k-points, spin-polarised, 4 steps): 19 s on 16 vCPUs (AMD EPYC).", "r²SCAN single point with band energies (10 atoms, 324 k-points, bands at 164 k-points): 12 s on 16 vCPUs (AMD EPYC).", "r²SCAN single point with density of states (10 atoms, 128 k-points, 1,024-point k-mesh for the density of states): 16 s on 4 vCPUs (AMD EPYC).", "r²SCAN+SOC single point with density of states (10 atoms, 128 k-points, 1,024-point k-mesh for the density of states): 34 s on 16 vCPUs (AMD EPYC).", "Together these used 53 vCPU-minutes."]}}